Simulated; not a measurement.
{"formula": "Cs4USe4", "space_group": "I-42m", "property": "band gap", "method": {"name": "HSE06, without phonons or spin–orbit coupling", "program": "dft", "known_error": "We have no test on such magnets, and in our tests on four magnetic dioxides of actinides HSE06 missed the measured gap by 0.3 eV on average."}, "notes": ["The least direct gap is taken within one spin.", "HSE06's band edges were sought on its k-mesh, at points where the ground state's bands lie at or near their edges, and where its own levels pointed to a narrower gap. So a place that symmetry doesn't fix is usually taken from those bands, and is only rough.", "Spin–orbit coupling, which is left out, splits a partly filled f shell, and may change this gap markedly.", "Coordinates of k are in the reciprocal axes of the conventional cell.", "The remaining notes are on the crystal's structure and ground state.", "A partly filled 5f shell has several states in r²SCAN, and a calculation can end in one that is up to 0.1 eV per atom above the lowest, with another gap and another ranking of the magnetic orders.", "The ground state's moments on uranium are the spins alone, without the orbital moments that spin–orbit coupling brings. The real moments on uranium, and their order, may be quite different, or they may vanish.", "r²SCAN puts the filled 5f levels of uranium too high and the empty ones too low, so the real gap may be much wider than r²SCAN's.", "r²SCAN+rVV10 can choose the wrong magnetic order, or give one to a crystal that really has none."], "caution": "The crystal's structure or ground state is in some doubt; see the notes after the results.", "values": {"band_gap_eV": 2.91, "gap_type": "indirect", "valence_top_at": "zone-boundary point k = (0, 0, 1)", "conduction_bottom_at": "near k = (0.32, 0.32, 0.47)", "least_direct_gap_eV": 2.96, "least_direct_gap_at": "zone-boundary point k = (0, 0, 1)", "band_gap_with_spin_orbit_eV": null}, "structure": {"cell": {"a": 7.346, "c": 14.594}, "sites": [["Cs", "8i", 0.1949, 0.1949, 0.3563], ["U", "2a", 0, 0, 0], ["Se", "8i", 0.2077, 0.2077, 0.1098]], "relaxed_in": "r²SCAN+rVV10", "starting_structure": "a calculated one from the Alexandria database"}, "ground_state": {"method": "r²SCAN+rVV10", "program": "dft", "energy_above_hull_meV_per_atom": 72, "band_gap_eV": 0.96, "band_gap_with_spin_orbit_eV": 0.81, "magnetic_order": "ferromagnetic", "kind_of_order_is_decided_in_this_method": false}, "notes_on_the_results": {"notes": ["Both edges belong to the majority spin.", "HSE06 with spin–orbit coupling isn't set up here for magnets. The change that the coupling makes in r²SCAN+rVV10 would leave a gap of 2.76 eV, but what it does to this partly filled shell there needn't hold in HSE06.", "The remaining notes are on the crystal's structure and ground state.", "The magnetic order is undecided, since the lowest states are too close to rank with confidence."]}, "run_times": {"this_property": ["HSE06 single point with band energies, 2 runs (9 atoms, 16 k-points, bands at 2 k-points, spin-polarised): 5.8 to 14 min each on 16 vCPUs (Intel Xeon).", "PBEsol+U single point, 2 runs (9 atoms, 9 k-points, spin-polarised): 25 to 29 s each on 4 vCPUs (Intel Xeon).", "PBEsol+U search for the lowest filling of the orbitals (9 atoms, 9 k-points, spin-polarised, light settings): 1.9 min on 4 vCPUs (Intel Xeon).", "Together these used 5.3 vCPU-hours."]}}